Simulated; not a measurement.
{"formula": "K3Nd3US8", "space_group": "R-3m", "property": "magnetic ground state among collinear orders", "method": {"name": "r²SCAN+rVV10", "program": "Our DFT code, and our DFT code for spin–orbit coupling", "known_error": "On compounds of Ce, Yb and the actinides in our tests, it told rightly whether a magnet has a net moment or is an antiferromagnet in 29 of 41, and gave moments to 30 of 43 that have no magnetic order. Its competing phases and elements may have used any of our builds. Put on one zero, their energies agreed within 0.13 meV per atom in nine of ten, but about one magnetic run in fifty ended in another state."}, "notes": ["The moments are spins alone, and a site's is that within a sphere whose radius is about 0.4 of its atom's shortest bond.", "The values with spin–orbit coupling rest on a further run, with no atom moved and the spins started along c. All the others leave it out. A small change in an actinide's spin doesn't show that the coupling matters little.", "Nd is calculated as trivalent, with its 4f electrons held in the core, so their moment and levels are left out. Its PAW file is pslibrary's, regenerated with an added f projector that was set by agreement with VASP.", "A partly filled 5f shell has several states in r²SCAN, and a calculation can end in one that is up to 0.1 eV per atom above the lowest, with another gap and another ranking of the magnetic orders.", "The moments on uranium are the spins alone, without the orbital moment, which opposes the spin and is usually as large or larger. The real moments on uranium, and their order, may be quite different, or they may vanish.", "The fillings of the 5f orbitals in these states weren't compared, so some of the difference between them may not be a coupling of the spins.", "r²SCAN puts the filled 5f levels of uranium too high and the empty ones too low, so the real gap may be much wider than r²SCAN's."], "caution": "Some of these results are doubtful; see the notes after them.", "structure": {"cell": {"a": 8.278, "c": 22.02}, "sites": [["K", "9d", 0.5, 0, 0.5], ["Nd", "9e", 0.5, 0, 0], ["U", "3a", 0, 0, 0], ["S", "6c", 0, 0, 0.2632], ["S", "18h", 0.1602, 0.8398, 0.067]], "relaxed_in": "r²SCAN+rVV10", "starting_structure": "a calculated one from the Alexandria database"}, "values": {"magnetic_order_without_4f_moments": "antiferromagnetic", "kind_of_order_is_decided_in_this_method": true, "net_moment_without_4f_moments_μB_per_formula_unit": 0.0, "site_moments_without_4f_moments_μB": {"U": [1.88, -1.88]}, "with_spin_orbit": {"sizes_of_spin_moments_without_4f_moments_μB": {"U": 1.77}}, "without_it_on_the_same_k_points": {"sizes_of_spin_moments_without_4f_moments_μB": {"U": 1.89}}, "list_of_orders_from_another_structure_or_filling": [{"order": "the ground state's order (spins opposed in 2/3 of the U–U pairs at 8.26 Å and 2/3 at 8.77 Å)", "energy_meV_per_magnetic_atom": -92}, {"order": "spins opposed in 2/3 of the U–U pairs at 8.26 Å and 1/3 at 8.77 Å", "energy_meV_per_magnetic_atom": -92}, {"order": "spins opposed in none of the U–U pairs at 8.26 Å and all at 8.77 Å", "energy_meV_per_magnetic_atom": 0.0}, {"order": "parallel spins", "energy_meV_per_magnetic_atom": 0}]}, "ground_state": {"method": "r²SCAN+rVV10", "program": "Our DFT code, and our DFT code for spin–orbit coupling", "energy_above_hull_meV_per_atom": 30}, "notes_on_the_results": {"notes": ["The earlier builds can't add it with PAW files that hold 4f electrons in the core. The runs started from the ground state's moments, but not from its filling of the f orbitals, and may have ended in another. The two runs' gaps are 0.86 eV with the coupling and 0.86 eV without it, and the gap that is given adds that change to the ground state's own. The run with the coupling was started afresh, and also from the state without it. They ended up to 0.8 meV per atom apart, and the lowest is given, though there may be lower states. That one has probably filled other f orbitals than the run without the coupling, so its changes include that. The spins' common axis was held where it started, and another may be lower in energy.", "By their coarse meshes of k-points, the list's energies can be several meV off.", "The runs in the list of orders had another structure, spin state or filling of the orbitals than the ground state, so their energies don't measure the coupling of its spins.", "Spins are opposed in 2/3 of the U–U pairs at 8.28 Å and in 2/3 at 8.76 Å. The spins form alternating (012) layers, 6.0 Å apart. With its spins parallel, the net moment is 2.00 μB per formula unit, which counts the spin outside the spheres too.", "This is the lowest state found from seven collinear starts. The list's distances and energies, per U, are from rougher runs with fewer k-points, on the structure to which parallel spins first relaxed. With the two compared states relaxed and with the full k-points, this state lies 38 meV per U below parallel spins. The list leaves out the state without moments, which lies at +943. In the list, the states at 0.0 and 0 are metals.", "Parallel spins gain 58 meV per U on leaving the crystal's symmetry, under which the electrons share a degenerate level's orbitals equally. That comes from filling some of those orbitals rather than others, together with the distortion, and mostly from the filling if the atoms hardly move. The comparison of the orders allows for it.", "Spin–orbit coupling, which the search of orders leaves out, splits an f shell's levels by itself, so the real crystal may gain nothing by distorting.", "In its magnetic order, a distortion shifts atoms by up to 0.01 Å, which is averaged out in the structure that is given."]}}